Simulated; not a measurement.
{"formula": "CaMgSiO4", "space_group": "Pnma", "property": "spin–orbit splittings at the band edges", "method": {"name": "r²SCAN with spin–orbit coupling", "program": "dft", "known_error": "In our tests on 11 semiconductors with no atom heavier than tellurium, r²SCAN's split-off energies were typically 5% under the measured ones (in Carrier and Wei, arXiv:cond-mat/0403409), while its gaps are usually too narrow, and its spin splittings have had only one test against measurement (Sakano et al., arXiv:1205.3005)."}, "notes": ["The bands, and so the gap, were made self-consistent with spin–orbit coupling, with no atom moved.", "The crystal has an inversion, which with time reversal keeps every level twofold, so no band's spins are split.", "The remaining notes are on the crystal's structure and ground state.", "A crystal with this formula and space group has been made, but this one began from another, predicted structure, and needn't have the same arrangement of atoms.", "The gap in r²SCAN is typically 20 to 30% too narrow, by our tests."], "caution": "The crystal's structure or ground state is in some doubt; see the notes after the results.", "values": {"r²SCAN_gap_without_the_coupling_eV": 5.68, "r²SCAN_gap_with_the_coupling_eV": 5.68, "valence_top_at": "Γ", "conduction_bottom_at": "Γ", "valence_spin_splitting_meV": 0, "valence_spin_splitting_coefficient_α_eV_Å": 0, "conduction_spin_splitting_meV": 0, "conduction_spin_splitting_coefficient_α_eV_Å": 0}, "structure": {"cell": {"a": 9.054, "b": 6.77, "c": 5.167}, "sites": [["Ca", "4c", 0.1449, 0.25, 0.475], ["Mg", "4a", 0, 0, 0], ["Si", "4c", 0.3192, 0.25, 0.9676], ["O", "4c", 0.1384, 0.25, 0.9432], ["O", "4c", 0.3801, 0.25, 0.2664], ["O", "8d", 0.1188, 0.5591, 0.3132]], "relaxed_in": "r²SCAN", "starting_structure": "a calculated one from the Alexandria database"}, "ground_state": {"method": "r²SCAN", "program": "dft", "energy_above_hull_meV_per_atom": 45, "magnetic_order": "none"}, "notes_on_the_results": {"notes": ["Without the coupling, neither edge is a threefold level that lies clear of the other bands, so no split-off energy is given.", "The remaining notes are on the crystal's structure and ground state.", "The crystal lies 45 meV per atom above another structure of this formula, a measured one (COD 2101344) in space group Pnma too but with its atoms arranged differently."]}, "run_times": {"this_property": ["r²SCAN+SOC single point with band energies (28 atoms, 36 k-points, with a search for the band edges over many further k-points): 21 s on 16 vCPUs (AMD EPYC)."]}}